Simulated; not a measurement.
{"material": "amorphous SiO₂/largely crystalline HfO₂ with an oxide layer of 50% Ce and 50% Mg", "family": "dipole layers between amorphous silica and largely crystalline hafnia", "design": {"dopant": "Ce", "codopant": "Mg", "share": 50}, "added_cations_1e14_per_cm2": {"Ce": 3.63, "Mg": 3.63}, "method": "Learned potentials made this structure. NEP89 quenched the two films, and PET-MAD relaxed them, and then, with every mass set to 25 u, melted the middle of the stack at 5000 K, held it at 3200 K for 4.5 ps, cooled it to 1400 K in 9 ps and then to 100 K, and relaxed it. r²SCAN at 500 eV (PAW, Γ point, dipole correction) then relaxed it for up to 12 steps, towards 0.12 eV/Å. Atoms tagged 0 stayed where the potentials put them, and those tagged 2 moved as one body. The undoped stacks' and crystalline oxides' values were calculated beforehand in the DFT code, with the same PAW files. A threshold shift is the vacuum step of a blank, which is the same stack with a layer of HfO₂, less this stack's.", "check_against_measurements": "This method missed its check: for six elements, differences between mean shifts were 0.32 V off, where 0.25 was allowed and predicting no change gives 0.44. That supports a large change's direction, and not its size. The other quantities are unchecked. No measured shift was compared for Ce.", "limits": "There is no silicon channel, gate metal or fixed charge, and the layer was put at the interface by hand. The potentials have no explicit long-range electrostatics. PET-MAD's energies favour large dipoles more than r²SCAN's do, so it probably exaggerates differences between layers. The slab's free faces can set its gap. The melt's height is fixed by an assumed volume for each oxide, which the added thickness mostly repeats.", "note": "This is one small glass. Its step scatters from glass to glass by 0.6 to 1.2 V, depending on the layer, so only the mean of many is a prediction. A state's shares are as the DFT code divides it among the atoms, and another division would give other shares.", "zero_of_the_shifts": "The blank only adds HfO₂ to HfO₂, which should shift nothing, yet its vacuum step lies 0.26 ± 0.05 V from that of the stack with no layer, for an unknown cause. So the zero of these shifts is unsure by about that much, and those from the blank were mostly more negative than the measured ones.", "threshold_shift_of_all_cells_V": {"mean": -0.422, "standard_error": 0.064, "cells": 125, "mean_from_the_stack_with_no_layer": -0.147}, "r2SCAN": {"vacuum_step_hafnia_less_silica_eV": -0.926, "slab_gap_eV": 0.863, "highest_filled_state_shares": {"Si": 0.0, "O": 0.95, "Hf": 0.05, "Ce": 0.0, "Mg": 0.0}, "lowest_empty_state_shares": {"Si": 0.0, "O": 0.04, "Hf": 0.0, "Ce": 0.96, "Mg": 0.0}, "threshold_shift_V": -0.602, "largest_force_left_eV_per_angstrom": 0.118, "dopants": {"Ce": {"effective_coordination_number": 4.99, "oxygen_bond_angstrom": 2.228, "share_of_its_oxygens_on_Si": 0.43, "share_of_its_oxygens_on_Hf": 0.62}, "Mg": {"effective_coordination_number": 4.52, "oxygen_bond_angstrom": 2.012, "share_of_its_oxygens_on_Si": 0.39, "share_of_its_oxygens_on_Hf": 0.72}}, "Si_O_Si_bridges": 41, "oxygens_on_one_Si": 14, "O_O_bonds": 0}, "structure_from_the_learned_potentials": {"cell_angstrom": [10.5, 10.5, 29.0], "elements": "Si O O O O O O O O O Si O Si O O Si Si Si O O O O Si O O O O O Si O O Si O O O Si Si O O O O O O O O Si O Si O O Si Si Si O Si Si Si Si O O Si O O Si O O O Si O O Si O O O Hf Hf Hf O O Hf Hf O O O O Hf O O O Hf O O Hf O O O Hf O O Hf Hf Hf O Hf O O O O Hf O Hf O O O Hf Hf O O O O Hf O Hf O Hf O O O O Hf O O O O O O O Hf O O O O Hf Hf Ce O O O O O Mg O Ce O Ce Mg Ce Mg O O Mg O O O", "tags": "10111111100010110000100100100100111111000100100010111111100011001100011121121111111122221112121212122121122122222111212221212212122211211121122211111111111111111111", "positions_angstrom": [[6.146, 5.435, 14.665], [1.604, 3.578, 8.68], [9.952, 6.134, 15.787], [0.143, 3.009, 10.871], [8.724, 8.336, 11.824], [8.978, 1.658, 9.611], [5.323, 3.99, 14.667], [5.629, 6.346, 13.419], [5.389, 9.225, 10.721], [5.848, 6.997, 9.043], [1.526, 3.075, 7.147], [8.261, 9.441, 5.416], [8.919, 6.233, 14.513], [1.726, 1.472, 7.082], [0.387, 8.213, 9.945], [0.751, 5.412, 12.778], [8.939, 3.014, 6.062], [4.393, 4.19, 7.089], [9.164, 0.213, 7.539], [5.529, 4.785, 6.031], [4.26, 1.113, 10.235], [5.599, 0.946, 6.244], [9.341, 0.075, 5.921], [0.185, 0.477, 11.314], [7.541, 5.536, 7.6], [2.897, 3.779, 6.483], [4.976, 2.373, 12.338], [0.413, 10.182, 5.659], [8.28, 0.438, 8.859], [0.545, 3.974, 13.556], [4.138, 5.215, 8.322], [7.196, 8.347, 6.048], [1.173, 5.189, 11.179], [8.471, 9.6, 9.725], [2.765, 9.502, 10.198], [1.208, 0.298, 12.558], [1.852, 8.571, 9.224], [4.934, 1.444, 14.854], [1.435, 9.415, 7.899], [3.192, 10.084, 6.011], [8.231, 4.339, 5.359], [8.524, 1.894, 12.14], [5.116, 2.912, 7.785], [6.744, 0.899, 8.574], [8.495, 6.959, 9.715], [7.1, 5.345, 6.041], [7.702, 2.66, 7.086], [7.386, 6.855, 8.544], [2.908, 7.372, 8.841], [7.171, 6.848, 5.36], [1.446, 3.773, 10.33], [4.258, 6.493, 9.34], [3.683, 1.91, 11.498], [7.739, 5.038, 14.504], [4.289, 10.05, 9.854], [9.283, 8.301, 10.297], [9.685, 1.75, 11.038], [1.708, 10.411, 6.643], [7.702, 8.119, 7.577], [9.097, 1.572, 5.27], [4.186, 2.883, 15.025], [5.881, 6.185, 16.096], [4.488, 10.1, 8.24], [6.295, 1.896, 7.383], [1.918, 6.287, 13.477], [2.729, 0.839, 12.337], [5.653, 8.899, 6.066], [4.717, 10.113, 6.631], [10.487, 3.394, 6.573], [2.786, 3.157, 10.997], [1.203, 2.754, 14.328], [4.186, 6.376, 10.922], [4.748, 6.002, 23.73], [1.516, 6.082, 20.032], [10.443, 9.459, 18.176], [6.187, 9.505, 22.203], [4.53, 9.883, 14.757], [0.6, 1.341, 13.713], [0.739, 2.397, 15.863], [7.854, 0.783, 19.581], [5.18, 9.48, 18.445], [6.454, 2.525, 20.093], [2.642, 10.217, 15.432], [4.008, 4.803, 18.7], [2.307, 6.004, 23.678], [0.937, 2.504, 22.198], [9.999, 9.504, 23.729], [5.072, 0.755, 21.912], [8.994, 9.579, 19.677], [5.479, 6.032, 18.184], [3.638, 8.242, 14.028], [10.321, 7.754, 21.915], [7.99, 7.74, 19.608], [5.073, 7.753, 21.916], [5.454, 9.231, 16.311], [10.323, 4.255, 21.914], [9.738, 0.916, 15.791], [2.307, 2.504, 23.671], [6.435, 0.69, 18.164], [8.853, 4.252, 23.307], [6.19, 2.504, 22.208], [7.912, 4.178, 19.544], [9.999, 6.003, 23.729], [2.343, 4.189, 19.61], [9.11, 4.147, 17.832], [5.072, 4.253, 21.915], [2.348, 0.752, 21.716], [1.136, 4.347, 18.055], [0.938, 6.005, 22.203], [2.307, 9.508, 23.676], [3.6, 4.251, 23.304], [7.558, 2.506, 23.685], [7.6, 4.249, 21.722], [9.046, 5.927, 19.654], [10.183, 5.77, 17.819], [2.448, 7.865, 19.52], [7.6, 0.759, 21.722], [8.947, 2.448, 19.765], [7.599, 7.754, 21.722], [4.748, 9.503, 23.727], [3.601, 0.752, 23.301], [6.453, 9.459, 20.082], [6.187, 6.002, 22.205], [3.613, 2.452, 19.761], [3.602, 7.752, 23.305], [7.557, 9.507, 23.676], [3.85, 0.57, 17.961], [2.35, 4.255, 21.717], [1.127, 9.462, 19.988], [8.852, 7.753, 23.305], [10.001, 2.502, 23.726], [10.321, 0.753, 21.911], [6.525, 4.234, 18.027], [4.122, 7.556, 18.411], [4.748, 2.501, 23.73], [8.057, 1.225, 14.905], [1.418, 8.015, 17.767], [2.507, 0.724, 19.62], [7.558, 6.005, 23.678], [10.401, 9.581, 15.979], [6.466, 6.043, 20.0], [2.35, 7.753, 21.721], [0.937, 9.504, 22.202], [8.853, 0.753, 23.306], [6.637, 8.202, 12.191], [9.321, 7.746, 17.984], [2.804, 2.953, 14.167], [3.676, 9.529, 19.89], [3.664, 2.896, 16.541], [1.197, 0.765, 18.054], [10.434, 2.598, 18.433], [1.166, 2.492, 20.086], [1.595, 8.326, 14.944], [6.689, 7.829, 18.069], [5.138, 2.546, 18.289], [3.724, 6.622, 12.762], [6.783, 1.714, 13.334], [2.461, 1.245, 16.653], [8.021, 7.593, 14.549], [9.815, 6.122, 13.128], [6.937, 7.946, 16.118], [6.102, 9.96, 13.384], [9.186, 0.803, 17.668], [1.08, 9.323, 13.162]]}, "structure_after_r2SCAN": {"cell_angstrom": [10.5, 10.5, 29.0], "elements": "Si O O O O O O O O O Si O Si O O Si Si Si O O O O Si O O O O O Si O O Si O O O Si Si O O O O O O O O Si O Si O O Si Si Si O Si Si Si Si O O Si O O Si O O O Si O O Si O O O Hf Hf Hf O O Hf Hf O O O O Hf O O O Hf O O Hf O O O Hf O O Hf Hf Hf O Hf O O O O Hf O Hf O O O Hf Hf O O O O Hf O Hf O Hf O O O O Hf O O O O O O O Hf O O O O Hf Hf Ce O O O O O Mg O Ce O Ce Mg Ce Mg O O Mg O O O", "tags": "10111111100010110000100100100100111111000100100010111111100011001100011121121111111122221112121212122121122122222111212221212212122211211121122211111111111111111111", "positions_angstrom": [[6.378, 5.669, 14.491], [1.604, 3.578, 8.68], [10.178, 6.43, 15.6], [0.127, 3.162, 10.83], [8.924, 8.428, 11.797], [9.041, 1.63, 9.6], [5.554, 4.224, 14.463], [5.864, 6.573, 13.236], [5.411, 9.288, 10.724], [5.848, 6.997, 9.043], [1.526, 3.075, 7.147], [8.261, 9.441, 5.416], [9.138, 6.464, 14.337], [1.726, 1.472, 7.082], [0.438, 8.195, 9.89], [0.941, 5.595, 12.665], [8.939, 3.014, 6.062], [4.393, 4.19, 7.089], [9.164, 0.213, 7.539], [5.529, 4.785, 6.031], [4.296, 1.175, 10.147], [5.599, 0.946, 6.244], [9.341, 0.075, 5.921], [0.48, 0.614, 11.19], [7.541, 5.536, 7.6], [2.897, 3.779, 6.483], [5.159, 2.53, 12.158], [0.413, 10.182, 5.659], [8.28, 0.438, 8.859], [0.713, 4.166, 13.45], [4.138, 5.215, 8.322], [7.196, 8.347, 6.048], [1.298, 5.301, 11.07], [8.458, 9.588, 9.725], [2.792, 9.529, 10.201], [1.434, 0.419, 12.494], [1.905, 8.588, 9.207], [5.127, 1.693, 14.715], [1.435, 9.415, 7.899], [3.192, 10.084, 6.011], [8.231, 4.339, 5.359], [8.741, 1.788, 12.134], [5.116, 2.912, 7.785], [6.744, 0.899, 8.574], [8.486, 6.985, 9.734], [7.1, 5.345, 6.041], [7.702, 2.66, 7.086], [7.386, 6.855, 8.544], [2.964, 7.412, 8.806], [7.171, 6.848, 5.36], [1.486, 3.843, 10.305], [4.269, 6.49, 9.324], [3.822, 2.008, 11.429], [7.965, 5.26, 14.345], [4.307, 10.095, 9.846], [9.356, 8.308, 10.242], [9.848, 1.782, 10.97], [1.708, 10.411, 6.643], [7.702, 8.119, 7.577], [9.097, 1.572, 5.27], [4.392, 3.146, 14.858], [6.113, 6.446, 15.893], [4.488, 10.1, 8.24], [6.295, 1.896, 7.383], [2.097, 6.461, 13.38], [2.992, 0.897, 12.353], [5.653, 8.899, 6.066], [4.717, 10.113, 6.631], [10.487, 3.394, 6.573], [2.79, 3.168, 10.991], [1.425, 2.961, 14.187], [4.166, 6.328, 10.886], [5.176, 6.284, 23.508], [1.92, 6.376, 19.785], [10.819, 9.775, 18.012], [6.615, 9.787, 21.982], [4.718, 10.116, 14.585], [0.821, 1.532, 13.587], [0.976, 2.628, 15.724], [8.239, 1.061, 19.374], [5.564, 9.758, 18.25], [6.854, 2.792, 19.853], [2.865, 10.451, 15.285], [4.398, 5.068, 18.456], [2.735, 6.286, 23.457], [1.365, 2.786, 21.977], [10.427, 9.786, 23.508], [5.5, 1.037, 21.691], [9.385, 9.865, 19.489], [5.865, 6.294, 18.005], [3.88, 8.432, 13.936], [10.749, 8.036, 21.694], [8.396, 8.01, 19.397], [5.502, 8.035, 21.695], [5.708, 9.496, 16.105], [10.751, 4.537, 21.692], [9.966, 1.164, 15.602], [2.735, 2.786, 23.45], [6.817, 0.95, 17.942], [9.281, 4.535, 23.086], [6.618, 2.786, 21.987], [8.293, 4.412, 19.334], [10.427, 6.286, 23.508], [2.742, 4.473, 19.387], [9.475, 4.365, 17.606], [5.501, 4.535, 21.694], [2.776, 1.034, 21.495], [1.519, 4.63, 17.833], [1.366, 6.287, 21.982], [2.735, 9.79, 23.455], [4.029, 4.534, 23.083], [7.986, 2.789, 23.464], [8.029, 4.532, 21.501], [9.425, 6.148, 19.436], [10.524, 5.987, 17.635], [2.846, 8.158, 19.296], [8.028, 1.041, 21.502], [9.36, 2.711, 19.569], [8.028, 8.036, 21.5], [5.176, 9.785, 23.506], [4.029, 1.034, 23.08], [6.862, 9.718, 19.858], [6.615, 6.285, 21.984], [4.025, 2.74, 19.528], [4.03, 8.034, 23.084], [7.985, 9.789, 23.455], [4.226, 0.849, 17.739], [2.779, 4.538, 21.496], [1.533, 9.728, 19.768], [9.28, 8.035, 23.084], [10.429, 2.784, 23.506], [10.749, 1.035, 21.69], [6.91, 4.512, 17.8], [4.542, 7.83, 18.256], [5.176, 2.783, 23.509], [8.208, 1.526, 14.884], [1.888, 8.401, 17.462], [2.919, 1.025, 19.414], [7.986, 6.287, 23.457], [10.644, 9.836, 15.809], [6.862, 6.331, 19.791], [2.778, 8.036, 21.5], [1.366, 9.786, 21.98], [9.281, 1.035, 23.085], [6.855, 8.415, 12.131], [9.826, 7.999, 17.879], [3.02, 3.178, 13.983], [4.08, 9.821, 19.687], [3.893, 3.19, 16.37], [1.556, 1.06, 17.895], [10.832, 2.855, 18.215], [1.58, 2.786, 19.862], [1.821, 8.519, 14.934], [7.12, 8.099, 17.825], [5.529, 2.81, 18.029], [3.886, 6.83, 12.684], [6.969, 1.979, 13.258], [2.781, 1.488, 16.482], [8.21, 7.811, 14.333], [9.999, 6.3, 12.952], [7.16, 8.213, 15.895], [6.335, 10.208, 13.244], [9.549, 1.068, 17.501], [1.257, 9.463, 13.117]]}, "run_times": ["melt and quench of 2 cells with the learned potential PET-MAD, 64 runs (164 atoms): 2,116 to 5,305 s each on 4 vCPUs (AMD EPYC, Intel Xeon).", "r²SCAN relaxation, 128 runs (164 atoms): 418 to 20,547 s each on 16 vCPUs (AMD EPYC, Intel Xeon).", "HSE06 single point, 4 runs (164 atoms): 503 to 865 s each on 16 vCPUs (AMD EPYC, Intel Xeon)."]}